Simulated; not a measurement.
{"formula": "C12H12Ag2CoN8", "space_group": "P-42_1c", "property": "relaxed structure and formation energy", "method": {"name": "r²SCAN+rVV10", "program": "dft", "known_error": "On molecular and organic crystals with hydrogen in our tests, none with a Hubbard U, it put 14 formation energies 0.1 eV per atom below their measured enthalpies, and made volumes 5% too small, on average. Its competing phases and elements may have used any of our builds. Put on one zero, their energies agreed within 0.13 meV per atom in nine of ten, but about one magnetic run in fifty ended in another state."}, "notes": ["The hull is built from a list of measured and predicted phases of these elements, in the same method. Most of those were relaxed by a learned potential and then loosely by DFT, which in a few left the potential's cell as it was.", "In our tests the cohesive energies of 22 transition metals missed by 0.4 eV per atom on average, and a compound carries its elements' errors in proportion.", "The formation energy leaves out zero-point energy, which matters with so much hydrogen.", "An organic compound can lie far above the hull and still keep, since its bonds change only over high barriers.", "The groups are judged by their atoms' distances, and leave out bonds to metals.", "A label such as C1 counts that element's sites, in the structure's order.", "Our list of phases has no other structure of this formula, so none was compared.", "Without a U, the gap in r²SCAN+rVV10 of a compound with moments on an open d shell can be several times too narrow.", "r²SCAN+rVV10 can choose the wrong magnetic order, or give one to a crystal that really has none."], "caution": "Some of these results are doubtful; see the notes after them.", "values": {"formation_energy_eV_per_atom": 0.013, "energy_above_hull_meV_per_atom": 195, "cohesive_energy_eV_per_atom": 4.85, "band_gap_eV": 2.57, "gap_is_direct": true, "least_direct_gap_eV": 2.57, "density_g_per_cm3": 2.38, "volume_Å3_per_atom": 10.82, "magnetic_order": "ferromagnetic", "kind_of_order_is_decided_in_this_method": false, "net_moment_μB_per_formula_unit": 3.0, "covalent_groups_of_non_metals_per_formula_unit": {"C3H3N2": 4}, "dimensions_of_bonding": 3, "is_polar": false, "nearest_neighbours_Å": {"C–H": 1.08, "C–N": 1.34, "Co–N": 1.96, "Ag–N": 2.07}, "neighbours": {"Ag": "2 N at 2.07 Å (175° apart) and 2 Ag at 2.98 Å", "Co": "4 N at 1.96 Å [CoN₄ tetrahedron]", "C1": "1 H at 1.08 Å and 2 N at 1.34 Å (N–C–N 112°)", "C2 and C3": "1 H at 1.08 Å, 1 C at 1.37 Å and 1 N at 1.37 to 1.38 Å (C–C–N 108°)", "N1": "2 C at 1.34 and 1.37 Å (106° apart) and 1 Co at 1.96 Å", "N2": "2 C at 1.34 and 1.38 Å (106° apart) and 1 Ag at 2.07 Å", "H1, H2 and H3": "1 C at 1.08 Å"}, "lowest_mixture_of_other_formulas": [{"formula": "C3H6N6", "space_group": "P2_1/c", "share_of_atoms": 0.429, "formation_energy_eV_per_atom": -0.23}, {"formula": "C", "share_of_atoms": 0.257}, {"formula": "NH3", "space_group": "P2_13", "share_of_atoms": 0.229, "formation_energy_eV_per_atom": -0.365, "structure_is_from": "the Materials Project"}, {"formula": "Ag", "share_of_atoms": 0.057}, {"formula": "Co", "share_of_atoms": 0.029}], "energy_above_that_mixture_meV_per_atom": 195}, "structure": {"cell": {"a": 11.271, "c": 5.965}, "sites": [["Ag", "4d", 0, 0.5, 0.1468], ["Co", "2a", 0, 0, 0], ["C", "8e", 0.0159, 0.2444, 0.8136], ["C", "8e", 0.1267, 0.8536, 0.6567], ["C", "8e", 0.1225, 0.7427, 0.5628], ["N", "8e", -0.0388, 0.1389, 0.8157], ["N", "8e", 0.0315, 0.6809, 0.6631], ["H", "8e", 0.0722, 0.1841, 0.3792], ["H", "8e", 0.0908, 0.2661, 0.919], ["H", "8e", 0.1766, 0.7042, 0.4327]], "relaxed_in": "r²SCAN+rVV10", "before_relaxation": {"source": "a measured one from the Crystallography Open Database", "space_group": "P-42_1c", "cell": {"a": 11.33, "c": 6.208}, "sites": [["Ag", "4d", 0, 0.5, 0.1687], ["Co", "2a", 0, 0, 0], ["C", "8e", 0.043, 0.2669, 0.7979], ["C", "8e", 0.0942, 0.8653, 0.7007], ["C", "8e", 0.1219, 0.7584, 0.6047], ["N", "8e", 0.0078, 0.1503, 0.8201], ["N", "8e", 0.037, 0.6766, 0.6649], ["H", "8e", 0.0531, 0.1436, 0.315], ["H", "8e", 0.1199, 0.3071, 0.8718], ["H", "8e", 0.1968, 0.7417, 0.5008]]}}, "measured": ["Measured at 298 K: a = 11.330 Å and c = 6.208 Å (Lopresti et al., Dalton transactions, 2024; COD 7714868). The relaxed volume is 4.9% smaller. In the measured cell, the relaxed fractional coordinates put the farthest atom 0.65 Å from its measured place."], "notes_on_the_results": {"notes": ["DFT reaches this structure both by itself and after a learned potential has taken the relaxation's first steps. No distortion of lower symmetry was looked for, except any that an order of spins or orbitals brings, so the crystal may be unstable against one.", "The lowest orders that were compared lie within 1 meV per magnetic atom of each other, so in this method the crystal would order only below about 10 K, if at all, unless other pairs of spins couple more strongly.", "The crystal's relaxation moved far from the starting structure.", "The formation energy is relative to fcc Ag, ferromagnetic fcc Co (lower in r²SCAN+rVV10 than its usual form), graphite, N₂ molecules and H₂ molecules.", "The magnetic order is undecided, since the lowest states are too close to rank with confidence.", "The band gap is direct, at Γ. Both edges of the gap belong to the minority spin."]}, "run_times": {"relaxation_and_ground_state": ["The learned potential PET-OMat, first guess at the structure, which DFT may not use (70 atoms): 27 s on 4 vCPUs (AMD EPYC).", "r²SCAN+rVV10 single point, 8 runs (spin-polarised): from 10 s (70 atoms, 8 k-points, light settings) to 47 s (70 atoms, 72 k-points) on 16 vCPUs (AMD EPYC), summing to 3.5 min.", "r²SCAN+rVV10 single point (70 atoms, 8 k-points, light settings): 24 s on 4 vCPUs (AMD EPYC).", "r²SCAN+rVV10 relaxation, 3 runs (70 atoms, spin-polarised): from 27 s (12 k-points, 2 steps) to 82 s (12 k-points, 12 steps) on 16 vCPUs (AMD EPYC), summing to 2.3 min.", "r²SCAN+rVV10 single point with band energies, 2 runs (70 atoms, 72 k-points, spin-polarised): 79 s (bands at 18 k-points) and 88 s (bands at 35 k-points) on 16 vCPUs (AMD EPYC).", "Together these used 2.3 vCPU-hours."]}}